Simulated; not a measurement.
{"formula": "YPoBr", "space_group": "Pmmn", "property": "refractive index and optical absorption", "method": {"name": "r²SCAN+rVV10 by independent particles, moved to HSE06's gap, without excitons, local fields, phonons or spin–orbit coupling", "program": "dft", "known_error": "In our tests on 54 crystals with direct gaps over 1.2 eV, it missed the refractive index measured below the gap by 3% on average, while Abbe numbers were about a quarter too high, and absorption near the edge was often only half the measured."}, "notes": ["Local fields would lower the index and the absorption most for light polarised perpendicular to its layers. In our tests on four layered semiconductors, that index less the one within the layers was 0.2 to 0.6 too high, so a large birefringence may be half the real one, and a small one many times too small or of the wrong sign. If p, d or f levels of Po form a band edge, spin–orbit coupling mixes them, which can brighten a weak or forbidden transition, though not one that parity forbids, and can shrink the spread between polarisations.", "The onsets share the error of HSE06's gap. We have no test against measurement on compounds of Po or At, and in our tests on 56 of Tl, Pb or Bi, HSE06 without spin–orbit coupling missed the measured gap by 0.5 eV on average, and was usually too wide.", "The remaining notes are on the crystal's structure and ground state.", "Nearly all the compounds of Po from which the hull is built are copies of like elements' compounds, so a missing competing phase is likelier than usual.", "Without spin–orbit coupling, the gap in r²SCAN+rVV10 of a compound of Pb, Bi or Po can be far wider than the real one, as it is in PbTe and Bi₂Te₃.", "With spin–orbit coupling a gap in r²SCAN+rVV10 is usually too narrow, so it needn't be nearer the real one than the gap without."], "caution": "Some of these results are doubtful; see the notes after them.", "values": {"refractive_index_at_long_wavelengths": 2.53, "electronic_permittivity": 6.38, "refractive_index_at_589_nm": 2.9, "refractive_index_at_589_nm_by_polarisation": {"along a": 2.88, "along b": 3.26, "along c": 2.51}, "birefringence_at_long_wavelengths": 0.406, "birefringence_at_589_nm": 0.749, "abbe_number": null, "onset_of_direct_absorption_at_1_per_μm_eV": 2.37, "onset_above_band_gap_eV": 0.93, "onset_of_direct_absorption_at_10_per_μm_eV": 2.64, "direct_absorption_at_589_nm_per_μm": 0.047, "efficiency_of_an_ideal_solar_cell_0.5_μm_thick_by_direct_absorption_percent": 8.6}, "structure": {"origin_choice": 2, "cell": {"a": 4.243, "b": 6.234, "c": 8.184}, "sites": [["Y", "2a", 0.25, 0.25, 0.1449], ["Po", "2b", 0.25, 0.75, 0.1416], ["Br", "2b", 0.25, 0.75, 0.6285]], "relaxed_in": "r²SCAN+rVV10", "starting_structure": "a guess, made by putting other elements into another crystal's structure, with its cell estimated from like compounds, by learned potentials and a fit to DFT's volumes"}, "ground_state": {"method": "r²SCAN+rVV10", "program": "dft", "energy_above_hull_meV_per_atom": 28, "magnetic_order": "none"}, "notes_on_the_results": {"notes": ["Every transition is moved up by 0.34 eV, which makes the least direct gap 1.72 eV, as in HSE06. The band gap in HSE06 is 1.44 eV, and without phonons nothing is absorbed between the two.", "The transition across r²SCAN+rVV10's least direct gap, at Γ, is forbidden or nearly so: its Kane energy 2|p|²/m is under 0.01 eV. The first transition at that point whose mean Kane energy is 1 eV or more lies 0.69 eV higher.", "Direct absorption that is under 1 per μm, but can still matter in a thick piece, begins at the least direct gap of 1.72 eV.", "Some polarisation reaches 1 per μm at 2.35 eV, and at 2.89 eV all of them do, a spread of 0.54 eV. By axis, it is first reached at 2.45 eV along a, 2.35 eV along b and 2.89 eV along c.", "Up to 9 eV, the mean ε₂, smoothed by 0.1 eV, has peaks of 7.8 at 3.0 eV, 7.0 at 6.0 eV and 6.7 at 6.8 eV.", "Light of 589 nm lies above the direct gap, so the index there is the real part of a complex one, which we haven't tested and which can change fast with the wavelength. The mean index rises by 0.5701 from 656 to 486 nm, for an Abbe number of 3.3, which doesn't count, since the crystal absorbs at or near those wavelengths.", "Sunlight (AM1.5G) offers 31.1 mA/cm² above the band gap of 1.44 eV, of which a film 500 nm thick on a mirror, with no reflection at its front, absorbs 8.4 by direct transitions. With only the radiative loss of a perfect absorber with that gap, a film's efficiency would be 8.6%.", "Spin–orbit coupling, which is left out, narrows the least direct gap by 0.48 eV, and may move the onsets by as much. The absorption at 589 nm could then be much stronger. A solar cell's efficiency could be far from this one."]}, "run_times": {"this_property": ["HSE06 single point with band energies (6 atoms, 108 k-points, bands at 2 k-points): 19 s on 16 vCPUs (AMD EPYC).", "r²SCAN+rVV10 single point with independent-particle optics, 2 runs (6 atoms, 90 k-points): 12 s (1 k-point for the optics, 21 empty bands) and 1.7 min (48 empty bands, k·p interpolation between the k-points) on 4 vCPUs (AMD EPYC).", "Together these used 13 vCPU-minutes."]}}